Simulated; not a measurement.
{"formula": "Rb3ZnF6", "space_group": "I4/m", "property": "relaxed structure and formation energy", "method": {"name": "r²SCAN", "program": "dft", "known_error": "On oxides and halides in our tests, it missed measured formation enthalpies by 0.07 eV per atom and volumes by 1% on average. Its competing phases and elements may have used any of our builds. Put on one zero, their energies agreed within 0.13 meV per atom in nine of ten, but about one magnetic run in fifty ended in another state."}, "notes": ["The hull is built from a list of measured and predicted phases of these elements, in the same method. Most of those were relaxed by a learned potential and then loosely by DFT, which in a few left the potential's cell as it was.", "The states at the Fermi level are averaged over about 0.1 eV.", "A label such as Rb1 counts that element's sites, in the structure's order.", "The formation energy is relative to bcc Rb, hcp Zn and F₂ molecules.", "Without a U, r²SCAN can turn an insulating oxide or halide with moments into a metal.", "r²SCAN can give a metal moments that are too large, or that the real one lacks, and can choose the wrong order."], "caution": "Some of these results are doubtful; see the notes after them.", "values": {"formation_energy_eV_per_atom": -2.598, "energy_above_hull_meV_per_atom": 12, "cohesive_energy_eV_per_atom": 3.5, "band_gap_eV": 0.0, "states_at_fermi_level_per_eV_per_atom": 0.54, "unenhanced_sommerfeld_coefficient_mJ_per_K2_per_mol_of_atoms": 1.27, "density_g_per_cm3": 4.01, "volume_Å3_per_atom": 18.05, "magnetic_order": "ferromagnetic", "kind_of_order_is_decided_in_this_method": false, "net_moment_μB_per_formula_unit": 1.0, "dimensions_of_bonding": 3, "is_polar": false, "nearest_neighbours_Å": {"Zn–F": 1.89, "Rb–F": 2.67}, "neighbours": {"Rb1": "6 F at 2.67 Å [RbF₆ octahedron]", "Rb2": "8 F (4 at 2.85 and 4 at 3.11 Å) [4 more F at 3.70 Å]", "Zn": "6 F (4 at 1.89 and 2 at 2.05 Å) [ZnF₆ octahedron]", "F1": "1 Zn at 2.05 Å and 5 Rb (1 at 2.67 and 4 at 3.11 Å)", "F2": "1 Zn at 1.89 Å and 3 Rb (1 at 2.67 and 2 at 2.85 Å)"}, "shortest_distances_of_other_pairs_Å": {"Rb–Rb": 3.89, "Rb–Zn": 3.89}, "lowest_mixture_of_other_formulas": [{"formula": "Rb2ZnF4", "space_group": "I4/mmm", "share_of_atoms": 0.7, "formation_energy_eV_per_atom": -2.856, "structure_is_from": "the Materials Project"}, {"formula": "RbF2", "space_group": "I4/mmm", "share_of_atoms": 0.3, "formation_energy_eV_per_atom": -2.038, "structure_is_from": "Alexandria"}], "energy_above_that_mixture_meV_per_atom": 12}, "structure": {"cell": {"a": 6.184, "c": 9.441}, "sites": [["Rb", "2a", 0, 0, 0], ["Rb", "4d", 0, 0.5, 0.25], ["Zn", "2b", 0, 0, 0.5], ["F", "4e", 0, 0, 0.2833], ["F", "8h", 0.2236, 0.3687, 0]], "relaxed_in": "r²SCAN", "before_relaxation": {"source": "a calculated one from the Alexandria database", "space_group": "P-1", "cell": {"a": 6.322, "b": 6.359, "c": 6.588, "alpha": 61.23, "beta": 61.69, "gamma": 61.21}, "sites": [["Rb", "1a", 0, 0, 0], ["Rb", "2i", 0.2524, 0.2409, 0.266], ["Zn", "1h", 0.5, 0.5, 0.5], ["F", "2i", 0.2257, 0.3512, 0.6555], ["F", "2i", 0.271, 0.7651, 0.6626], ["F", "2i", 0.3746, 0.7268, 0.2121]]}}, "notes_on_the_results": {"notes": ["DFT reaches this structure both by itself and after a learned potential has taken the relaxation's first steps. No distortion of lower symmetry was looked for, except any that an order of spins or orbitals brings, so the crystal may be unstable against one.", "The crystal's relaxation began in space group P-1 with 10 atoms in the primitive cell, and ended within 0.03 Å of the higher symmetry of space group I4/m.", "Another structure of this formula, one from Alexandria in space group P2_1/c, lies 1 meV per atom above the crystal, which counts as a tie, and has nearly the same volume.", "The magnetic order is undecided, since the lowest states are too close to rank with confidence."]}, "run_times": {"relaxation_and_ground_state": ["The learned potential PET-MAD, first guess at the structure, which DFT may not use (10 atoms): 21 s on 4 vCPUs (Intel Xeon).", "r²SCAN single point, 3 runs (10 atoms): from 19 s to 28 s (both of those: 48 k-points, spin-polarised) on 4 vCPUs (Intel Xeon), summing to 71 s.", "r²SCAN single point, 7 runs (spin-polarised, light settings): from 6 s (10 atoms, 180 k-points) to 22 s (20 atoms, 90 k-points) on 16 vCPUs, summing to 1.7 min.", "r²SCAN relaxation, 7 runs (spin-polarised): from 11 s (10 atoms, 6×6×6 k-mesh, 3 steps) to 77 s (10 atoms, 6×6×6 k-mesh, 11 steps) on 16 vCPUs, summing to 4.1 min.", "r²SCAN single point with band energies, 2 runs (10 atoms, 8×8×8 k-mesh, spin-polarised): 38 s (bands at 35 k-points) and 60 s (bands at 654 k-points) on 16 vCPUs (Intel Xeon).", "Together these used 2.1 vCPU-hours."]}}